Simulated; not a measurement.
{"formula": "CdIn2NpCl8", "space_group": "P2/m", "property": "magnetic ground state among collinear orders", "method": {"name": "r²SCAN+U (U = 1 eV on Np)", "program": "dft", "known_error": "Our tests don't give its error for the magnetic order of a compound of Np or Pu, and it can choose the wrong order, or give one to a crystal that really has none."}, "notes": ["The moments are spins alone, and a site's is that within a sphere whose radius is about 0.4 of its atom's shortest bond.", "The values with spin–orbit coupling rest on a further run, with no atom moved and the spins started along c. All the others leave it out. A small change in an actinide's spin doesn't show that the coupling matters little.", "The moments on neptunium are the spins alone, without the orbital moment, which opposes the spin and is usually as large or larger. The real moments on neptunium, and their order, may be quite different, or they may vanish."], "caution": "Some of these results are doubtful; see the notes after them.", "values": {"magnetic_order": "antiferromagnetic", "kind_of_order_is_decided_in_this_method": false, "net_moment_μB_per_formula_unit": 0.0, "site_moments_μB": {"Np": [2.9, -2.9]}, "with_spin_orbit": {"sizes_of_spin_moments_μB": {"Np": 2.75}}, "without_it_on_the_same_k_points": {"sizes_of_spin_moments_μB": {"Np": 2.9}}, "list_of_orders": [{"order": "the ground state's order (spins opposed in none of the Np–Np pairs at 6.61 Å, all at 7.02 Å and none at 8.29 Å)", "energy_meV_per_magnetic_atom": -0.6}, {"order": "spins opposed in all of the Np–Np pairs at 6.61 Å, all at 7.02 Å and none at 8.29 Å", "energy_meV_per_magnetic_atom": -0.6}, {"order": "spins opposed in all of the Np–Np pairs at 6.61 Å, none at 7.02 Å and all at 8.29 Å", "energy_meV_per_magnetic_atom": -0.5}, {"order": "spins opposed in none of the Np–Np pairs at 6.61 Å, all at 7.02 Å and all at 8.29 Å", "energy_meV_per_magnetic_atom": -0.4}, {"order": "parallel spins", "energy_meV_per_magnetic_atom": 0}]}, "structure": {"cell": {"a": 6.606, "b": 8.288, "c": 7.021, "beta": 92.52}, "sites": [["Cd", "1a", 0, 0, 0], ["In", "2l", 0.5, 0.2345, 0.5], ["Np", "1b", 0, 0.5, 0], ["Cl", "2m", 0.2031, 0, 0.2989], ["Cl", "2n", 0.2132, 0.5, 0.3204], ["Cl", "4o", 0.2295, 0.2665, 0.8708]], "relaxed_in": "r²SCAN+U (U = 1 eV on Np)", "starting_structure": "a calculated one from the Alexandria database"}, "ground_state": {"method": "r²SCAN+U", "program": "dft", "energy_above_hull_meV_per_atom": 142}, "notes_on_the_results": {"notes": ["By their coarse meshes of k-points, the list's energies can be several meV off.", "The lowest orders that were compared lie within 1 meV per magnetic atom of each other, so in this method the crystal would order only below about 10 K, if at all, unless other pairs of spins couple more strongly.", "The magnetic order is undecided, since the lowest states are too close to rank with confidence. One of them has a net moment of 3.0 μB per formula unit, and the values are for another. Spins are parallel out to 6.61 Å, and opposed in all of the Np–Np pairs at 7.02 Å and in none at 8.29 Å. The spins form alternating (001) layers, 7.0 Å apart. With its spins parallel, the net moment is 3.00 μB per formula unit, which counts the spin outside the spheres too.", "This is the lowest state found from nine collinear starts. The list's distances and energies, per Np, are from rougher runs with fewer k-points, on the structure relaxed from parallel spins. With the full k-points, and relaxed only where that promised a gain, this state lies 0.4 meV per Np below parallel spins. Relaxing this order promised next to no gain, so its structure is the one to which the parallel start relaxed. The list leaves out further states, from −0.4 up.", "The electrons with a U may settle in several states, and this is the lowest that a search found in this cell."]}}